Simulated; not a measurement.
{"formula": "Eu3(SeO3)2Cl2", "space_group": "C2", "property": "magnetic ground state among collinear orders", "method": {"name": "r²SCAN", "program": "dft", "known_error": "On compounds whose moments are Eu's in our tests, it told rightly whether a magnet has a net moment or is an antiferromagnet in 40 of 65, gave a net moment to 25 of the 51 antiferromagnets, and gave moments to all 6 that have no magnetic order. Its competing phases and elements may have used any of our builds. Put on one zero, their energies agreed within 0.13 meV per atom in nine of ten, but about one magnetic run in fifty ended in another state."}, "notes": ["The moments are spins alone, and a site's is that within a sphere whose radius is about 0.4 of its atom's shortest bond.", "A label such as Eu1 counts that element's sites, in the structure's order.", "r²SCAN can make the volume of a compound of divalent Eu 5% too small.", "r²SCAN puts europium's filled 4f states too high, so the real gap may be much wider than r²SCAN's."], "caution": "Some of these results are doubtful; see the notes after them.", "structure": {"cell": {"a": 13.138, "b": 5.539, "c": 6.598, "beta": 96.22}, "sites": [["Eu", "2a", 0, 0, 0], ["Eu", "4c", 0.213, 0.5462, 0.2158], ["Se", "4c", 0.0953, 0.545, 0.7314], ["Cl", "4c", 0.1597, 0.0578, 0.3751], ["O", "4c", 0.0268, 0.5983, 0.227], ["O", "4c", 0.1312, 0.3008, 0.8838], ["O", "4c", 0.1533, 0.7692, 0.8871]], "relaxed_in": "r²SCAN", "starting_structure": "a guess, made by putting other elements into another crystal's structure, and relaxing or resizing it with learned potentials"}, "values": {"magnetic_order": "ferromagnetic", "kind_of_order_is_decided_in_this_method": false, "net_moment_μB_per_formula_unit": 21.0, "magnetisation_T": 1.03, "site_moments_μB": {"Eu1": 6.77, "Eu2": 6.73}, "list_of_orders": [{"order": "parallel spins", "energy_meV_per_magnetic_atom": 0}, {"order": "spins opposed in none of the Eu1–Eu2 pairs at 3.91 Å, none of the Eu2–Eu2 pairs at 4.16 Å, all at 4.68 Å and all of the Eu1–Eu2 pairs at 6.07 Å", "energy_meV_per_magnetic_atom": 1.0}, {"order": "spins opposed in none of the Eu1–Eu2 pairs at 3.91 Å, all of the Eu2–Eu2 pairs at 4.16 Å, none at 4.68 Å and none of the Eu1–Eu2 pairs at 6.07 Å", "energy_meV_per_magnetic_atom": 1.5}]}, "ground_state": {"method": "r²SCAN", "program": "dft", "energy_above_hull_meV_per_atom": 54}, "notes_on_the_results": {"notes": ["By their coarse meshes of k-points, the list's energies can be several meV off.", "Going by its formulas, the lowest mixture of competing phases holds more trivalent Eu than the crystal does. r²SCAN binds that ion too weakly, and so puts the crystal too low against that mixture.", "The magnetic order is undecided, since the lowest states are too close to rank with confidence. One of them has opposed spins and no net moment, and the values are for another. The pairs that Cl bridges at over 140° are Eu–Cl–Eu at 6.07 Å (168°).", "This is the lowest state found from 11 collinear starts. The list's distances and energies, per Eu, are from rougher runs with fewer k-points, on the structure relaxed from parallel spins. With the full k-points, and relaxed only where that promised a gain, the best other state lies 1.0 meV per Eu higher. The gap depends on the order: in r²SCAN and on the same k-points, another state, with opposed spins and no net moment, has a gap that is 0.07 eV wider. The list leaves out further states, from +1.6 up."]}}